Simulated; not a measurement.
{"material": "amorphous Ge₄₄Sb₅Te₂₈Se₂₃", "family": "selector and phase-change alloys", "design": {"base": "Ge", "second": "Se", "second_percent": 23, "third": "Te", "third_percent": 28, "fourth": "Sb", "fourth_percent": 5}, "nominal_atomic_percent": {"Ge": 44.0, "Sb": 5.0, "Se": 23.0, "Te": 28.0}, "method": "One cell of this glass, which learned potentials quenched from the melt and DFT then relaxed. One cell's values scatter about the glass's. The melts were cooled under a load, which was chosen to bring six trial glasses near their measured densities. So fast a quench leaves more disorder than a real glass has, and the composition may really crystallise or unmix. VASP then calculated the cells in r²SCAN+rVV10 at one k-point, without spin. A cell counts as relaxed if no force is over 0.15 eV/Å. A learned potential proposes how the ions follow a strain or a field, and directions in which it slides are pinned. That can leave one cell's modulus a fifth too high. The moduli are Voigt's averages, an upper bound. Neighbours are counted within 0.4 Å of the sum of their covalent radii but not across four-membered rings, and their means are over the atoms. The mean bond length averages each kind of bond's median. The formation energy is from the elements' crystals and molecules, whose runs had their own cutoff and k-meshes, with no correction. The electrons' responses are plain r²SCAN's. The spectrum is of independent electrons on a finer mesh, with the empty bands raised by HSE06's shift. Tauc's line is fitted where α is 100,000 to 400,000 per cm. The index is at 1550 nm, from that spectrum alone. The index leaves out the defects' absorption, below the Tauc gap or under 0.25 eV in r²SCAN. A nearly gapless cell's index can be a fifth from the others'.", "check_against_measurements": {"summary": "Against measurements on chalcogenide films and glasses, this method's mean error, and its root-mean-square error in a change, were: density 3% low and 4% (32 cases, and 1 with no value); Young's modulus 14% low and 20% (32 cases); index 7% high and 11% (18 cases); dielectric constant κ 4% high and 24% (8 cases, and 2 with no value); Tauc gap 22% low and 29% (27 cases). Over amorphous materials of all sorts, they were 1% high and 2% for 50 bond lengths, and 1% high and 13% for 53 coordination numbers. Between like materials the Tauc gap did no better than predicting no change. There were too few cases to judge dielectric constant κ. No formation energy or thermal conductivity was compared.", "properties": {"density": {"bar": "met", "least_change_taken_as_resolved": "10%"}, "Young's modulus": {"bar": "missed, with an error in a change of 20%, against a bar of 13% and 44% for predicting no change", "least_change_taken_as_resolved": "22%"}, "refractive index": {"bar": "missed, with an error in a change of 11%, against a bar of 3.5% and 22% for predicting no change", "least_change_taken_as_resolved": "13%"}, "mean bond length": {"bar": "missed, with an error in a change of 2.7% among films, against a bar of 2% and 22% for predicting no change", "least_change_taken_as_resolved": "4%"}, "mean coordination number": {"bar": "missed, with an error in a change of 13% (15% among films), against a bar of 10% and 69% for predicting no change", "least_change_taken_as_resolved": "17%"}}, "failed": {"Tauc gap, between like materials": "an error in a change of 29%, against a bar of 9% and 24% for predicting no change"}}, "atoms_in_the_cell": {"Ge": 44, "Sb": 4, "Se": 23, "Te": 28}, "density_g_per_cm3": 5.299, "youngs_modulus_gpa": 28.537, "mean_coordination": 2.929, "mean_bond_length_angstrom": 2.649, "formation_energy_ev_per_atom": -0.029, "bulk_modulus_gpa": 23.122, "shear_modulus_gpa": 11.024, "failures": [], "structure_from_the_learned_potential": {"cubic_cell_side_angstrom": 14.109, "positions_angstrom": {"Ge": [[0.037, 11.632, 4.025], [13.314, 8.756, 11.579], [8.535, 6.59, 8.517], [4.725, 11.042, 3.148], [9.486, 3.025, 6.188], [13.368, 11.769, 0.122], [3.013, 5.684, 2.511], [3.735, 2.376, 4.292], [2.975, 4.612, 13.49], [10.978, 6.192, 4.072], [6.516, 12.811, 0.412], [3.803, 0.727, 13.485], [10.279, 10.189, 2.717], [12.033, 5.339, 12.206], [0.861, 1.385, 5.9], [6.078, 7.216, 8.661], [10.353, 6.018, 14.011], [11.796, 3.513, 7.326], [11.389, 1.564, 13.891], [1.107, 11.954, 10.208], [6.322, 0.054, 4.724], [2.696, 8.554, 8.542], [0.05, 4.355, 4.115], [12.814, 0.201, 8.126], [6.773, 8.396, 1.189], [13.999, 10.683, 8.333], [5.191, 6.518, 10.906], [1.678, 5.774, 10.477], [10.502, 9.312, 6.976], [3.189, 12.738, 6.49], [2.416, 2.318, 8.783], [7.371, 10.581, 9.456], [7.815, 8.533, 4.558], [6.133, 6.576, 13.25], [10.093, 10.712, 13.955], [12.774, 8.554, 9.037], [9.85, 0.085, 12.486], [5.363, 7.583, 5.045], [8.136, 9.217, 13.31], [6.635, 3.047, 11.71], [3.021, 12.5, 1.867], [9.213, 3.751, 10.392], [13.113, 1.791, 10.522], [0.534, 14.08, 11.443]], "Sb": [[13.986, 7.737, 1.945], [9.147, 1.794, 2.527], [5.162, 0.202, 9.607], [12.062, 1.562, 2.389]], "Se": [[1.191, 10.813, 1.912], [1.319, 0.095, 7.912], [5.069, 1.428, 6.188], [5.859, 9.505, 7.947], [9.023, 7.867, 2.429], [3.78, 8.952, 3.784], [5.985, 0.589, 12.139], [12.628, 5.396, 5.86], [0.604, 7.087, 8.502], [2.458, 1.367, 11.346], [1.367, 6.541, 4.084], [2.177, 3.667, 1.609], [9.446, 9.424, 9.266], [12.549, 1.481, 5.955], [5.525, 11.903, 5.289], [9.196, 7.186, 6.15], [3.149, 7.73, 11.136], [2.056, 3.43, 6.116], [0.068, 6.562, 12.334], [0.138, 3.36, 9.097], [3.68, 12.346, 13.623], [6.872, 10.882, 2.076], [0.215, 14.031, 13.802]], "Te": [[13.301, 3.114, 12.863], [10.604, 1.458, 9.787], [3.691, 11.852, 9.502], [1.675, 10.326, 6.381], [1.867, 0.049, 3.935], [9.03, 10.868, 5.169], [11.341, 5.512, 9.717], [7.759, 3.81, 8.013], [3.946, 6.478, 7.268], [12.487, 9.1, 4.003], [8.869, 4.355, 3.998], [7.554, 13.092, 8.696], [5.265, 5.238, 3.686], [12.006, 12.836, 2.659], [12.51, 5.248, 1.92], [9.326, 3.278, 14.0], [11.88, 8.619, 13.836], [1.137, 10.391, 12.336], [12.15, 11.997, 7.053], [11.267, 11.963, 11.903], [5.66, 0.712, 2.274], [3.174, 7.174, 0.426], [8.601, 6.913, 12.002], [8.913, 0.485, 5.366], [6.335, 10.432, 11.87], [4.657, 4.053, 10.113], [9.154, 13.276, 0.872], [5.684, 4.054, 14.036]]}}, "structure_relaxed_by_dft": {"cubic_cell_side_angstrom": 14.166, "positions_angstrom": {"Ge": [[0.015, 11.608, 4.129], [13.338, 8.725, 11.544], [8.549, 6.599, 8.558], [4.741, 10.987, 3.081], [9.565, 3.077, 6.303], [13.379, 11.775, 0.008], [3.063, 5.623, 2.603], [3.925, 2.32, 3.999], [2.92, 4.494, 13.623], [11.114, 6.28, 4.162], [6.415, 12.333, 13.873], [3.846, 0.781, 13.488], [10.507, 10.208, 2.813], [12.119, 5.361, 12.233], [0.856, 1.49, 5.831], [6.088, 7.229, 8.647], [10.416, 6.02, 14.091], [11.887, 3.588, 7.509], [11.431, 1.677, 14.06], [1.085, 12.032, 10.274], [6.396, 0.043, 4.706], [2.596, 8.624, 8.511], [0.056, 4.334, 4.253], [12.94, 0.271, 8.209], [7.01, 8.222, 1.187], [14.08, 10.817, 8.328], [5.181, 6.521, 10.872], [1.655, 5.791, 10.239], [10.522, 9.451, 7.097], [3.298, 13.088, 6.152], [2.3, 2.433, 8.624], [7.357, 10.67, 9.51], [7.969, 8.537, 4.519], [6.052, 6.599, 13.259], [10.209, 10.667, 13.988], [12.804, 8.673, 8.983], [9.88, 0.059, 12.809], [5.465, 7.634, 5.139], [8.312, 9.094, 13.284], [6.632, 3.097, 11.755], [3.084, 12.512, 1.962], [9.285, 3.807, 10.547], [13.122, 1.744, 10.668], [0.586, 14.154, 11.53]], "Sb": [[14.142, 7.733, 2.068], [9.143, 1.96, 2.661], [4.986, 0.224, 9.581], [12.072, 1.723, 2.521]], "Se": [[1.251, 10.84, 2.07], [1.397, 0.141, 7.818], [5.025, 1.318, 6.173], [5.775, 9.578, 8.109], [9.336, 7.946, 2.422], [3.813, 8.939, 3.841], [5.965, 0.593, 12.056], [12.714, 5.399, 5.987], [0.514, 7.159, 8.383], [2.498, 1.403, 11.359], [1.396, 6.521, 4.156], [2.247, 3.554, 1.751], [9.419, 9.523, 9.415], [12.601, 1.516, 6.035], [5.611, 11.919, 5.167], [9.341, 7.267, 6.245], [3.11, 7.784, 10.975], [1.989, 3.56, 6.178], [0.144, 6.544, 12.177], [0.024, 3.356, 9.219], [3.846, 12.362, 13.729], [6.705, 10.702, 1.718], [0.305, 14.003, 13.89]], "Te": [[13.388, 3.138, 12.978], [10.585, 1.402, 9.987], [3.658, 11.889, 9.62], [1.628, 10.607, 6.221], [1.892, 0.153, 3.795], [9.112, 10.932, 5.164], [11.32, 5.644, 9.753], [7.8, 3.827, 8.147], [3.89, 6.551, 7.296], [12.657, 9.144, 4.186], [8.973, 4.512, 4.132], [7.427, 13.153, 8.688], [5.364, 5.259, 3.723], [11.793, 13.046, 2.616], [12.585, 5.308, 1.945], [9.344, 3.366, 14.11], [12.005, 8.607, 13.852], [1.07, 10.408, 12.372], [12.032, 12.122, 7.339], [11.347, 12.102, 11.977], [5.752, 0.878, 2.331], [3.023, 7.09, 0.488], [8.505, 6.704, 12.029], [8.949, 0.539, 5.396], [6.293, 10.219, 11.951], [4.606, 4.052, 10.187], [9.258, 13.304, 1.291], [5.659, 4.042, 14.106]]}}, "run_times": ["melt and quench on a learned NEP in LAMMPS, and an anneal on PET-MAD-S 1.6, 6 runs (99 to 101 atoms): 930 to 1,014 s each on 4 vCPUs (AMD EPYC).", "r²SCAN+rVV10 relaxation in VASP, 6 runs (99 to 101 atoms): 534 to 1,205 s each on 16 vCPUs (AMD EPYC, Intel Xeon).", "r²SCAN response to a field in VASP, 3 runs (99 to 101 atoms): 1,442 to 3,630 s each on 16 vCPUs (AMD EPYC, Intel Xeon).", "r²SCAN+rVV10 force constants in VASP, 3 runs (99 to 101 atoms): 473 to 564 s each on 16 vCPUs (AMD EPYC, Intel Xeon).", "r²SCAN+rVV10 elastic constants in VASP, 6 runs (99 to 101 atoms): 706 to 1,185 s each on 16 vCPUs (AMD EPYC, Intel Xeon).", "HSE06 levels in VASP, 4 runs (99 to 101 atoms): 168 to 199 s each on 16 vCPUs (AMD EPYC, Intel Xeon).", "r²SCAN optical spectrum in VASP, 4 runs (99 to 101 atoms): 345 to 624 s each on 16 vCPUs (AMD EPYC, Intel Xeon).", "r²SCAN response to a field in VASP, with no result: 77 s on 16 vCPUs (Intel Xeon)."]}